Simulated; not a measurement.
{"material": "amorphous Si₈₅Ge₁₅ oxide", "nominal_atomic_percent": {"Ge": 5.0, "O": 66.67, "Si": 28.33}, "how_its_cells_were_made": "The learned potential PET-MAD-S 1.6 cooled 6 melts of about 99 atoms (starting temperature 4200 to 4500 K) at 92 to 99 K/ps, with its pressure corrected to DFT's, to 45% of their starting temperature, and then to 300 K in a few ps. VASP, in r²SCAN+rVV10 without spin, then relaxed each glass's atoms and volume at 0 K. Springs kept the hot anions from pairing. So fast a quench leaves more disorder than a real glass has, and the composition may really crystallise or unmix.", "cell": "Number 1 of 6. One cell's values scatter about the glass's.", "atoms_in_the_cell": {"Ge": 5, "O": 66, "Si": 28}, "structure": {"method": "A learned potential's quench, last relaxed in r²SCAN+rVV10 by our DFT code.", "cubic_cell_side_angstrom": 11.136, "positions_angstrom": {"Ge": [[5.7, 5.45, 4.35], [1.61, 2.09, 0.71], [4.97, 6.97, 8.01], [10.47, 1.22, 2.67], [10.08, 8.34, 0.4]], "O": [[2.41, 5.34, 3.47], [10.49, 9.09, 5.88], [11.13, 9.66, 0.83], [4.76, 2.27, 4.43], [9.4, 1.31, 7.65], [4.82, 10.97, 5.88], [3.23, 6.75, 7.75], [6.45, 9.45, 10.58], [0.96, 8.12, 7.72], [5.37, 8.11, 6.67], [1.39, 2.72, 10.27], [9.11, 7.92, 1.78], [2.38, 4.32, 5.86], [9.62, 7.42, 7.97], [7.89, 2.29, 5.31], [4.87, 7.6, 9.67], [7.18, 8.04, 8.57], [1.17, 3.09, 7.76], [6.31, 6.86, 3.41], [3.6, 3.74, 8.21], [10.22, 10.01, 8.23], [7.26, 10.16, 1.74], [8.38, 5.9, 9.95], [3.82, 0.64, 2.83], [6.91, 5.95, 0.91], [9.95, 3.51, 6.24], [1.02, 5.18, 9.53], [0.2, 4.07, 2.77], [7.82, 3.45, 7.67], [6.46, 0.78, 3.36], [4.3, 5.93, 5.24], [4.68, 10.31, 0.95], [11.09, 1.91, 1.2], [0.42, 11.06, 3.03], [10.16, 3.49, 8.98], [8.81, 1.12, 2.12], [5.62, 5.34, 8.31], [8.79, 10.59, 3.97], [2.36, 9.62, 2.11], [8.29, 10.23, 6.42], [3.14, 1.84, 6.46], [5.25, 4.81, 2.75], [4.59, 6.99, 1.17], [5.4, 2.47, 1.63], [3.07, 9.23, 6.74], [9.36, 4.95, 1.17], [1.96, 6.99, 5.53], [8.92, 3.93, 3.64], [8.96, 8.54, 10.26], [4.06, 5.21, 10.43], [0.1, 8.48, 3.18], [10.41, 1.88, 4.28], [6.63, 4.57, 5.53], [5.29, 10.03, 8.27], [2.45, 3.15, 1.84], [5.71, 2.24, 6.77], [7.48, 3.53, 0.11], [5.33, 3.04, 10.03], [10.12, 6.17, 3.46], [1.5, 5.42, 1.01], [2.46, 7.24, 10.65], [7.73, 10.75, 8.81], [11.0, 7.02, 10.9], [6.53, 0.93, 11.13], [2.5, 0.61, 0.55], [8.75, 8.15, 4.4]], "Si": [[9.37, 2.94, 7.67], [9.07, 9.53, 5.18], [6.94, 3.17, 6.32], [8.05, 5.06, 0.2], [2.31, 7.79, 6.91], [2.72, 5.64, 5.03], [3.32, 10.84, 1.61], [0.64, 3.64, 9.18], [7.81, 0.07, 2.84], [1.69, 4.51, 2.3], [4.02, 6.8, 10.79], [1.23, 6.21, 10.77], [5.75, 6.2, 1.99], [9.33, 2.92, 4.85], [4.6, 1.46, 5.86], [6.23, 10.56, 0.55], [2.6, 3.25, 7.05], [8.55, 7.36, 9.2], [9.79, 7.71, 3.24], [6.19, 2.51, 0.17], [5.11, 1.61, 2.99], [9.9, 4.79, 2.69], [8.94, 10.92, 7.78], [0.75, 9.67, 2.29], [4.65, 9.62, 6.83], [4.69, 4.31, 9.23], [6.65, 9.56, 9.02], [10.6, 8.63, 7.45]]}}, "density": {"method": "The volume that VASP's r²SCAN+rVV10 gave after the learned potential's quench.", "known_error": "It was 4% from the measured density (root mean square) in 45 oxide glasses and dense films.", "g_per_cm3": 2.65}, "thermal_conductivity": {"method": "Calculated by the harmonic theory of Allen and Feldman, in r²SCAN+rVV10 without spin, by our plane-wave PAW DFT code. That relaxed the cell's atoms again at its volume, to 0.003 eV/Å, and found its force constants by perturbation theory, at 500 eV and Γ. They were interpolated to 4×4×4 wavevectors, with the long-ranged forces of the Born charges. A mode's diffusivity sums its couplings to the others by the heat flux, and we gave that sum's delta function a Gaussian's standard deviation of 1.5 meV, which is four spacings of the lower half of the modes. The modes have Bose–Einstein statistics, and the structure is frozen at every temperature. Anharmonicity, the long free paths of sound waves, any electrons' heat and a film's interfaces are left out.", "known_error": "It usually reads low, and it failed its check on films. For about 55 bulk oxide glasses at room temperature, it gave a median 0.8 of the measured value, and 0.65 to 1.1 for eight in ten. About a quarter of those were measured as diffusivities, which we multiplied by our own heat capacities. For 19 oxide and nitride films the median was 0.8 too, but that range was 0.5 to 1.6, and it predicted the changes between one laboratory's films no better than assuming none. In–Zn and In–Ga–Zn oxides read 0.45 to 0.75, and no oxide of Hf or Zr could be checked. Other temperatures are nearly unchecked, and the cold values can be much lower still, as Si₃N₄'s was at 100 K.", "at_300_k_w_per_m_k": 0.838, "along_x_y_and_z_at_300_k_w_per_m_k": [0.854, 0.778, 0.881], "by_temperature_w_per_m_k": {"100 K": 0.427, "150 K": 0.585, "200 K": 0.695, "250 K": 0.776, "300 K": 0.838, "400 K": 0.924, "500 K": 0.979, "600 K": 1.02}}, "dielectric_response": {"method": "Perturbation theory in r²SCAN+rVV10 by our DFT code, on a shifted 2×2×2 mesh, with the ions' part from the harmonic modes at Γ. One soft mode can dominate that part in a cell.", "known_error": "These weren't themselves checked against measurements. In 356 oxide cells both constants were a median 2% above those of a method in VASP, whose static constant erred by about 25% against measured oxides. That one was 1.6 to 1.8 times too high for five of nine films with much La or Zr, and only 0.4 to 0.6 of the four highest measured constants, those of Nb₂O₅, SrTa₂O₆, LaLuO₃ and a bismuth borate.", "electronic_dielectric_constant": 2.33, "static_dielectric_constant": 4.38, "mean_born_charges_e": {"Ge": 3.13, "O": -1.61, "Si": 3.23}}, "run_times": ["r²SCAN+rVV10 relaxation, perturbation theory with a field and Allen–Feldman sums in our DFT code (99 atoms): 451 s on 16 vCPUs (AMD EPYC)."]}